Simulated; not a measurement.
{"step": "Ir(cod)(Cp)* → Ir(Cp)* + cod*", "covered_by": "O*, 12 in the cell, or 7.4 a nm²", "abbreviations": {"cod": "1,5-cyclooctadiene, C8H12", "Cp": "cyclopentadienyl, C5H5"}, "face": "Ir(111)", "about": "Part of a network of reactions for the thermal atomic layer deposition of Ir on itself. The slab was cut from the crystal at rev-vdW-DF2's lattice (a = 3.859 Å), and is 11.1 Å thick, with its lowest 67% of atoms held. In rev-vdW-DF2's tests of this slab with Cl, CO and an adatom, a finer k-mesh than the energies' moved an energy of adsorption by up to 0.02 eV (1.0%), a wider cell (where the site was the same) by 0.05 eV (2.3%), and more held layers by 0.06 eV (2.9%), where the percentages are of those energies' mean size.", "method": "Plane-wave PAW DFT in our DFT code. rev-vdW-DF2 made the structures and vibrations, from starts that learned potentials proposed, and r²SCAN+rVV10, optB88-vdW and RPBE are single points on those structures. optB88-vdW is close kin to rev-vdW-DF2, so their agreement shows little. RPBE has no dispersion, so it binds large fragments too weakly, to the slab and to each other. A star marks what is adsorbed. Energies are electronic, with no zero-point energy unless they say so. PET-MAD ran with D3 dispersion. The slab is Ir150, with its lowest 100 atoms held, in a cell of 1.61 nm² by 32.5 Å, with a dipole correction. Its k-mesh is 2×2 shifted for structures and 3×3 shifted for energies, which are extrapolated from a Gaussian smearing of 0.2 eV. Each energy had a search for lower electronic states. rev-vdW-DF2's also tested for a magnet, and the other methods have spin only where it found one. In a bond or a structure the slab's atoms are marked (s) and the layer's (l), and z is from the slab's highest atom under the layer alone. Atoms count as bonded within 1.22 times the sum of their covalent radii plus 0.1 Å, and hollows of different stacking aren't told apart. Wavenumbers are with the slab held still, so by the reduced mass the stretch of a bond to one of its atoms is too low, by up to about half where that atom is much the lighter. The layer is held still too, so the stretch of a heavy atom's bond to one of its light atoms can be several times too low. The layer's copies are spectators, and whatever the equation names is added to them. Every structure has that same count, which stay whole on the slab but are arranged anew, and its energy is taken against the layer alone, as its own search arranged it, which needn't be the lowest way. What is added can squeeze the spectators into the rest of a small cell, which can cost more than on a wide face at this coverage. Only a metal atom that is added, bare or in a complex, may bond to spectators, and not if one of its ligands is their like. Any other bond to one counts as another species, and so as another step. Whether such a layer would form, or last at a process's temperature, isn't tested here. Each reactant and product is at its lowest found, in a cell of its own with the whole layer. But Ir(cod)(Cp)* was sought by landing the free molecule, so a lower form may lie behind a barrier. A path may pass through such a form, and the values still count from the given one.", "the_layer_alone_in_rev-vdW-DF2": {"copies_by_their_bonds": {"O to 3 Ir": 12}}, "search": "The learned potential PET-MAD began 64 scans, tried tops in 96 further arrangements of the spectators, and refined the lowest. DFT tried 2 of its lowest paths, and a lower one may exist. Moves between sites, of the spectators too, are taken to be faster than the step.", "known_errors": ["Against 15 barriers of small molecules on Ru, Rh, Ir and NiAl, derived from measurements (three are those of functionals that match molecular beams, one of them RPBE), the mean absolute error was 0.41 eV (46% of the mean size) in rev-vdW-DF2, 0.50 (55%) in r²SCAN+rVV10, 0.35 (39%) in optB88-vdW and 0.16 (18%) in RPBE. On average rev-vdW-DF2 put the 7 from the gas 0.56 eV (77%) too low, the 5 splittings on the surface 0.29 eV (31%) too low and the 3 recombinations 0.28 eV (22%) too high. In rev-vdW-DF2, 29 differences between them of over 0.2 eV (0.87 on average) were 58% off, and 86% had the right sign. So rev-vdW-DF2 missed our pass mark (0.2 eV and 25%, with differences under 50% off and 85% right in sign). RPBE met it. Trends between faces are barely tested. No measured case had a halogen, a precursor or a large ligand, or was on Mo or a silicide.", "In all 26 whole reactions that were checked against tabulated enthalpies (of metal halides, carbonyls and RuO₄), all four methods put the way from the gaseous precursor to the film too far uphill, by a mean 1.6 to 1.9 eV a molecule (47% to 57% of the mean size). Their spread doesn't show this error, and how it's shared among the steps is unknown.", "That check is of clean faces. Among spectators only two values were checked, water's binding among O on Ru and CO's barrier to burning among O on Rh (with 0.44 of a layer, against the measured 0.5), and the mean absolute error was 0.18 eV (20% of the mean size) in rev-vdW-DF2, 0.33 (37%) in r²SCAN+rVV10, 0.18 (21%) in optB88-vdW and 0.27 (30%) in RPBE. These are too few for a pass.", "A lower arrangement may exist. A fragment that is no step's reactant has seldom had such a start.", "Of 161 random states and tops on covered faces, a search twice as long from another seed found one lower by over 0.1 eV for 29 (18%), by 1.12 eV at most, and only a higher one for 25. It found one for 1 of the 2 that had none.", "In 14 random cases with no spin in the narrower cells, VASP's r²SCAN+rVV10 gave the saddles' heights over their two ends within 0.008 eV of this program's on average (1.0% of their mean size), and 0.04 eV at worst."], "outcome": "The top is a saddle that was converged on DFT's forces, with a negative curvature along its mode. DFT relaxations from its two sides gave the structures before and after it. Those could stop at 0.05 eV/Å, so either may be a shelf and no true minimum. It's the highest point of a path of several stages, not all of which DFT followed.", "top_above_the_reactants_eV": {"covered": {"rev-vdW-DF2": 1.47, "r²SCAN+rVV10": 1.57, "optB88-vdW": 1.22, "RPBE": 1.31, "range": "0.35 eV, 25% of their mean size (0.35 eV without RPBE)"}, "clean": {"rev-vdW-DF2": 1.73, "r²SCAN+rVV10": 1.73, "optB88-vdW": 1.75, "RPBE": 2.17}}, "top_above_the_free_molecule_eV": {"covered": {"rev-vdW-DF2": -0.04, "r²SCAN+rVV10": -0.27, "optB88-vdW": -0.45, "RPBE": 1.51, "range": "1.96 eV, 345% of their mean size (0.41 eV without RPBE)", "signs": "differ, but only by RPBE's"}, "clean": {"rev-vdW-DF2": 0.51, "r²SCAN+rVV10": 0.17, "optB88-vdW": 0.46, "RPBE": 2.67}}, "rise_of_the_top_from_the_clean_face_eV": {"rev-vdW-DF2": -0.55, "r²SCAN+rVV10": -0.44, "optB88-vdW": -0.91, "RPBE": -1.16, "range": "0.72 eV, 94% of their mean size (0.47 eV without RPBE)", "signs": "agree"}, "rates": {"about": "By transition-state theory, at kT/h over the highest in free energy of the top and the two sides, with no tunnelling, diffusion or count of equivalent paths. Where two fragments meet, a constant is per site, and is to be multiplied by both coverages. The adsorbate's atoms vibrate harmonically on a rigid slab, with imaginary modes and those under 50 cm⁻¹ raised to that, which understates the entropy of what is loosely bound. They leave out the layer's own vibrations and the entropy of its arrangements. The products apart have no energy here, so no rise to them is counted.", "°C": [200, 300, 400], "forward": {"rev-vdW-DF2_zero_point_change_to_the_top_eV": 0.01, "rev-vdW-DF2_prefactor_over_the_top_at_300_°C_per_s": "3.5e+13", "log10_rate_constant_per_s": {"rev-vdW-DF2": [-2.2, 0.6, 2.6], "r²SCAN+rVV10": [-3.3, -0.3, 1.8], "optB88-vdW": [0.4, 2.8, 4.4], "RPBE": [-0.5, 2.0, 3.8], "range": [3.7, 3.1, 2.6], "range_without_RPBE": [3.7, 3.1, 2.6]}}, "from_the_gas": {"about": "Of an ideal gas that is trapped at every collision, and then either leaves or takes this step, on 15 sites a nm². It assumes a free way to where the path begins, which may be a ready hole in the layer, so the real chance may be orders of magnitude lower.", "collisions_per_site_and_s_at_10_Pa": [4200.0, 3800.0, 3500.0], "log10_chance_per_collision_if_the_way_in_is_free": {"rev-vdW-DF2": [-5.1, -4.9, -4.8], "r²SCAN+rVV10": [-2.6, -2.9, -3.0], "optB88-vdW": [-0.8, -1.3, -1.7], "RPBE": [-21.6, -18.5, -16.3], "range": [20.8, 17.2, 14.6], "range_without_RPBE": [4.3, 3.6, 3.1]}}}, "in_rev-vdW-DF2": {"apart": {"Ir(cod)(Cp)*": "C to 1 Ir"}, "along_the_path": {"before": {"eV_against_the_top_on_the_structures_mesh": -0.05, "parting_Ir1–C2_Å": 2.31, "bonded": "no bond to the slab; Ir to a spectator's O"}, "top": {"eV_against_the_top_on_the_structures_mesh": 0.0, "parting_Ir1–C2_Å": 2.71, "bonded": "no bond to the slab; Ir to a spectator's O"}, "after": {"eV_against_the_top_on_the_structures_mesh": -0.03, "parting_Ir1–C2_Å": 3.35, "bonded": "no bond to the slab; Ir to a spectator's O"}}, "at_the_top": {"bonds_to_the_slab_Å": "none, and the nearest contact is 2.25 Å", "own_bonds_Å": {"C2–C4": 1.36, "C4–C6": 1.5, "C6–C9": 1.54, "C9–C12": 1.49, "C12–C14": 1.34, "C14–C16": 1.51, "C2–C19": 1.5, "C16–C19": 1.55, "Ir1–C22": 2.15, "Ir1–C24": 2.12, "C22–C24": 1.44, "Ir1–C26": 2.15, "C24–C26": 1.44, "Ir1–C28": 2.21, "C26–C28": 1.44, "Ir1–C30": 2.22, "C22–C30": 1.43, "C28–C30": 1.43}, "bader_charge_e": 1.2, "bader_charges_e": {"Ir1": 0.82, "C2": -0.07, "C4": -0.02, "C6": 0.05, "C9": 0.03, "C12": -0.04, "C14": -0.04, "C16": 0.05, "C19": 0.05, "C22": -0.06, "C24": -0.06, "C26": -0.06, "C28": -0.09, "C30": -0.08}, "work_function_eV": {"the_layer_alone": 6.26, "with_it": 4.21}, "wavenumbers_cm-1": "20i 33 40 50 64 69 83 91 107 122 151 174 197 242 245 282 327 343 376 394 405 476 498 551 557 650 658 714 744 801 801 811 821 829 832 857 861 872 890 900 913 965 975 984 985 987 1000 1008 1032 1047 1057 1081 1101 1137 1169 1185 1222 1231 1242 1252 1278 1302 1321 1327 1334 1340 1346 1387 1388 1393 1395 1421 1432 1468 1599 1638 2614 2904 2938 2951 2952 2955 2983 3012 3025 3033 3046 3067 3111 3140 3146 3152 3168", "to_the_nearest_spectators_Å": ["Ir1–O(l) 1.84", "H13–O(l) 2.46", "H27–O(l) 2.47"], "structure_Å": "Ir1 0.00 0.00 3.53; C2 2.25 0.01 5.04; H3 2.09 -1.07 5.13; C4 2.85 0.43 3.89; H5 3.02 -0.33 3.12; C6 3.39 1.80 3.59; H7 4.13 1.69 2.78; H8 3.95 2.18 4.46; C9 2.37 2.85 3.13; H10 2.03 2.57 2.10; H11 2.90 3.81 2.98; C12 1.13 3.07 3.94; H13 0.30 3.51 3.38; C14 0.94 2.84 5.25; H15 -0.04 3.10 5.66; C16 1.94 2.31 6.24; H17 1.67 2.67 7.25; H18 2.94 2.73 6.04; C19 2.05 0.77 6.32; H20 2.89 0.52 6.99; H21 1.16 0.37 6.83; C22 -1.94 0.62 4.20; H23 -2.34 1.60 3.96; C24 -2.05 -0.55 3.36; H25 -2.58 -0.62 2.42; C26 -1.32 -1.62 4.01; H27 -1.20 -2.62 3.60; C28 -0.82 -1.12 5.26; H29 -0.20 -1.67 5.96; C30 -1.20 0.25 5.38; H31 -0.93 0.93 6.18; O(l) 0.89 0.34 1.95; O(l) -0.56 4.29 1.20; O(l) -1.92 -2.87 1.26"}}, "notes": ["On the clean face, the reactants are still whole on both sides of the saddle, so it only changes how they're bound.", "In RPBE the reactant lies above the free molecule at this structure, so barriers and rates from that state mean little there."], "doubts": ["The barrier to getting through the layer from the gas has no estimate here, and may be what limits this step."], "run_times": ["a search for a fragment's layers with the learned potential PET-MAD (179 atoms): 2,130 s on 16 vCPUs (AMD EPYC).", "anneals by molecular dynamics, and relaxations with a learned potential, and not DFT (162 atoms): 146 s on one shared H100.", "relaxations with a learned potential, and not DFT (162 atoms): 1 s on one shared H100.", "rev-vdW-DF2 relaxation of a slab in our DFT code, 4 runs (162 atoms): 179 to 242 s each on 16 vCPUs (AMD EPYC).", "a run of our DFT code that needed more memory, 3 runs (162 to 193 atoms): 199 to 469 s each on 16 vCPUs (AMD EPYC, Intel Xeon).", "rev-vdW-DF2 single point on a slab in our DFT code, with a search for lower electronic states, 2 runs (162 atoms): 723 to 805 s each on 32 vCPUs (AMD EPYC, Intel Xeon).", "a search for a fragment's poses with the learned potential PET-MAD (181 atoms): 1,373 s on 16 vCPUs (AMD EPYC).", "a search for a step's saddles with the learned potential PET-MAD, 2 runs (181 to 193 atoms): 11,821 to 13,791 s each on 16 vCPUs (AMD EPYC, Intel Xeon).", "a search for a fragment's poses among spectators with the learned potential PET-MAD (193 atoms): 1,019 s on 16 vCPUs (Intel Xeon).", "rev-vdW-DF2 search for a saddle and its ends in our DFT code, with the learned potential PET-MAD choosing the steps (193 atoms): 2,970 s on 16 vCPUs (AMD EPYC).", "r²SCAN+rVV10 single point on a slab in our DFT code, with a search for lower electronic states, 2 runs (162 to 193 atoms): 968 to 2,362 s each on 16 vCPUs (AMD EPYC, Intel Xeon).", "optB88-vdW single point on a slab in our DFT code, with a search for lower electronic states, 2 runs (162 to 193 atoms): 267 to 423 s each on 16 vCPUs (AMD EPYC, Intel Xeon).", "RPBE single point on a slab in our DFT code, with a search for lower electronic states, 2 runs (162 to 193 atoms): 201 to 282 s each on 16 vCPUs (AMD EPYC).", "rev-vdW-DF2 single point on a slab in our DFT code, with a search for lower electronic states (162 atoms): 91 s on 16 vCPUs (AMD EPYC).", "a run of our DFT code that needed more memory (193 atoms): 1,203 s on 32 vCPUs (AMD EPYC).", "rev-vdW-DF2 single point on a slab in our DFT code, with a search for lower electronic states (193 atoms): 703 s on 60 vCPUs (AMD EPYC).", "rev-vdW-DF2 force constants of an adsorbate by finite differences in our DFT code, 6 runs (193 atoms): 1,844 to 4,912 s each on 16 vCPUs (AMD EPYC, Intel Xeon)."]}